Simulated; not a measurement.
{"formula": "Sc2Co2AgZn5", "space_group": "P4/mbm", "property": "orbital make-up of the electronic states", "method": {"name": "r²SCAN, with Löwdin's projections of the states", "program": "our DFT code", "known_error": "In our tests on 61 crystals, our DFT code and VASP agreed within 0.05 eV on a centre and 1 point on a share nine times in ten, but another choice of orbitals often changes a share by 10 to 60% of itself, and typically moves a centre by 0.1 eV, or by 0.3 for an early metal's d and 0.7 for a metal's p."}, "notes": ["Our DFT code projects the states on free atoms' orbitals, made orthogonal by Löwdin's method, and our own script averages over energy, so counts and shares are approximate.", "A shell's centre is the mean energy of the middle 80% of its filled states, over all its element's atoms, and its marks are the means around their 10% and 90% points. Its count includes its share of the bonds, so a formally empty shell has one too.", "In our tests against measurement (in arXiv:1505.05245 and arXiv:2007.11150), r²SCAN put the d states of Zn and Cd 1.6 to 3.2 eV too high.", "Energies are from the Fermi level, and states are counted down to −12 eV, or −17 for Sc 3d and Zn 3d. A shell may have gaps between its marks, so its centre is a mean and needn't be a level. Weight in a distant band can pull a mark far out, and the centre too.", "Densities of states are of both spins, and are converged to about 5%, except beside narrow peaks and in dips. Those at the Fermi level are averaged over about 0.1 eV, so beside a steep edge they take in its tail.", "The rest of the states lies in shells that aren't named, such as most elements' outer s, or in no orbital, as between the atoms. Most metals' empty p shells aren't projected on, so their neighbours' counts and shares take in part of that weight.", "The d shell of Sc is wide enough to take in part of the neighbours' states, so its weight in the filled states and at the Fermi level can be too high.", "The remaining notes are on the crystal's structure and ground state.", "r²SCAN puts the magnetic metals Cr, Fe and Co too low in energy beside many of their compounds, so one that has been made can seem unstable, most of all where that element is among its competing phases.", "r²SCAN can give a metal moments that are too large, or that the real one lacks, and can choose the wrong order."], "values": {"filled_shells": {"Sc 3d": {"electrons_per_atom": 2.2, "centre_eV": -1.89, "lower_mark_eV": -5.5, "upper_mark_eV": -0.3}, "Co 3d": {"electrons_per_atom": 8.0, "centre_eV": -1.81, "lower_mark_eV": -3.2, "upper_mark_eV": -0.7}, "Ag 4d": {"electrons_per_atom": 9.8, "centre_eV": -5.17, "lower_mark_eV": -6.2, "upper_mark_eV": -4.3}, "Zn 3d": {"electrons_per_atom": 10.0, "centre_eV": -7.49, "lower_mark_eV": -8.0, "upper_mark_eV": -7.1}}, "states_at_the_fermi_level_per_eV_per_atom": 0.49, "mean_states_per_eV_per_atom_in_ranges_from_the_fermi_level": {"−1.5 to 0 eV": 0.75, "−0.3 to 0 eV": 0.49, "0 to 0.3 eV": 0.58, "0 to 1.5 eV": 0.5}, "shares_at_the_fermi_level_percent": {"Sc 3d": 33, "Co 3d": 28, "Zn 3d": 1, "Ag 4d": 1, "the rest": 37}, "states_at_the_fermi_level_per_eV_per_atom_of_its_element": {"Sc 3d": 0.81, "Co 3d": 0.67, "Ag 4d": 0.056, "Zn 3d": 0.012}}, "structure": {"cell": {"a": 8.633, "c": 4.078}, "sites": [["Sc", "4g", 0.1735, 0.6735, 0], ["Co", "4g", 0.3824, 0.8824, 0], ["Ag", "2a", 0, 0, 0], ["Zn", "2c", 0, 0.5, 0.5], ["Zn", "8j", 0.0694, 0.2102, 0.5]], "relaxed_in": "r²SCAN", "starting_structure": "a calculated one from the Alexandria database"}, "ground_state": {"method": "r²SCAN", "program": "our DFT code", "energy_above_hull_meV_per_atom": 94, "magnetic_order": "antiferromagnetic"}, "notes_on_the_results": {"notes": ["Within 1.5 eV of the Fermi level the density of states, per eV and atom and averaged over about 0.1 eV, is highest (1.06) at −1.10 eV. It stays above half of that from −2.83 to −0.28 eV, which reaches beyond those 1.5 eV. Within 1.5 eV of the Fermi level it is lowest (0.33) at +1.15 eV."]}, "run_times": {"this_property": ["Our DFT code, r²SCAN single point with density of states (40 atoms, 80 k-points, 8×8×8 k-mesh for the density of states, spin-polarised): 7.0 min on 16 vCPUs (Intel Xeon)."]}}